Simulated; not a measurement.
{"formula": "La2Pd4CuSi3", "space_group": "P-4m2", "property": "optical response and colour of a metal", "method": {"name": "r²SCAN", "program": "dft", "known_error": "In our tests on 21 metals, its reflectance near 633 nm missed the measured one by 4 percentage points in the median, but by 19 to 28 in copper, TiN and AuAl₂, and in an earlier test by 38 in VN."}, "notes": ["The spectrum is that of independent particles, without local fields or spin–orbit coupling. The free electrons' damping isn't calculated, but taken as 0.1 eV. The transitions between bands are smeared by 0.1 eV, and their lifetimes, which would smooth peaks and dips, are left out.", "A reflectance is a flat surface's at normal incidence, and the colour is that of its mirror reflection in daylight. They and ε are means over polarisations. The film is free-standing and has that mean ε, and the sunlight is AM1.5G. The sphere is far smaller than the wavelength, and a value for a range is a mean over photon energy. The dip is the lowest clear local minimum from 390 to 750 nm, and its place is only rough.", "r²SCAN misplaces the f levels of La, so the transitions from or to them are unreliable.", "The lowest plasmon is taken as the first energy at which ε₁ rises through zero with an ε₂ under 2, or under 5 if that zero is sharp. The strongest peak of energy loss can lie far higher. Over 8 eV ε₁ often grazes zero, so the plasmon can be many eV wide, and another zero could have counted. Its energy hasn't been tested against measurement."], "structure": {"cell": {"a": 4.319, "c": 9.841}, "sites": [["La", "2g", 0, 0.5, 0.2582], ["Pd", "1a", 0, 0, 0], ["Pd", "1b", 0.5, 0.5, 0], ["Pd", "2g", 0, 0.5, 0.6282], ["Cu", "1c", 0.5, 0.5, 0.5], ["Si", "1d", 0, 0, 0.5], ["Si", "2g", 0, 0.5, 0.8744]], "relaxed_in": "r²SCAN", "starting_structure": "a calculated one from the Alexandria database"}, "values": {"unscreened_plasma_energy_of_free_electrons_eV": 4.29, "least_unscreened_plasma_energy_over_polarisations_eV": 3.24, "polarisation_of_plasmon_and_onset": "across c", "lowest_plasmon_eV": 13.73, "interband_onset_eV": null, "reflectance_percent": {"450 nm": 48, "550 nm": 45, "633 nm": 49, "650 nm": 51}, "permittivity_at_633_nm": {"ε1": -2.3, "ε2": 11}, "dip_in_reflectance": {"wavelength_nm": 580, "reflectance_percent": 44}, "interband_ε2": {"0.5 eV": 79, "0.75 eV": 49, "1 eV": 22, "1.25 eV": 19, "1.5 eV": 16, "2 eV": 10, "3 eV": 8.0, "5 eV": 7.3}, "plasmonic_quality_−ε1/ε2_at_633_nm": 0.21, "colour_CIELAB": {"L*": 73, "a*": 2, "b*": -2, "C*": 3}, "sunlight_absorbed_by_an_opaque_piece_percent": 42, "daylight_through_a_10_nm_film_percent": 36, "width_of_hyperbolic_range_eV": 0.0, "absorption_of_a_small_sphere_in_water_um2_per_um3": {"400 to 700 nm": 23, "700 to 1350 nm": 7.3}, "mean_interband_ε2_from_800_to_2500_nm": 32}, "ground_state": {"method": "r²SCAN", "program": "dft", "energy_above_hull_meV_per_atom": 14, "magnetic_order": "none"}, "notes_on_the_results": {"notes": ["The free electrons' plasma energy is 4.29 eV (4.7 across c and 3.2 along c). The plasmon is given for light polarised across c, where the crystal conducts best. That polarisation's ε₁ first rises through zero at 2.01 eV, but with an ε₂ of 11 that is too damped to count as a plasmon. The lowest zero that is sharp, or has little loss, is the plasmon at 13.73 eV.", "Up to 8 eV, the mean ε₂ of the transitions between bands has a local peak of 8.8 at 4.2 eV. For light polarised across c, the ε₂ of the transitions between bands is already over 1 at 0.3 eV, the lowest energy that is looked at, so no onset is given. A clear window, in which it stays under 1 just above the plasmon, is looked for only where the plasmon lies under 5 eV.", "At 633 nm, depending on the polarisation, it reflects 46% across c and 55% along c, a contrast of 9 points.", "Between 0.5 and 5 eV, a small sphere of it in water absorbs with its most prominent peak at 3.12 eV, where its cross-section for each volume is 39 μm² per μm³ and ε is −0.95 + 6.9i for the polarisation that absorbs most. By 5 eV that cross-section has risen further, to 59. The sphere's plasmon needs ε₁ near −3.5 and a small ε₂.", "From 5.49 eV to 6.33 eV, ε₁ is negative for one polarisation and positive for another, and that is the widest of several such stretches. But to count as hyperbolic it has to be larger in size than ε₂ in both, and no such range is 0.05 eV wide. Within that stretch it comes nearest at 5.96 eV, where ε is 0.59 + 6.0i across c and −0.40 + 6.1i along c."]}, "run_times": {"this_property": ["r²SCAN single point with independent-particle optics (10 atoms, 294 k-points, 147-point k-mesh for the optics, 164 bands, k·p interpolation between the k-points): 98 s on 4 vCPUs (AMD EPYC)."]}}